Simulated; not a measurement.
{"formula": "Zr2NbC2", "space_group": "C2/m", "property": "plasma frequency and Fermi velocity", "method": {"name": "r²SCAN", "program": "The DFT code and BoltzTraP2 26.3.1", "known_error": "In our tests on 28 metals, its plasma frequencies missed the measured ones by 13% in the median and were mostly too high, most of all in the magnets Fe and FeSn, at 1.7 and 2.6 times the measured."}, "notes": ["BoltzTraP2 interpolated the bands from 1020 irreducible k-points. The sums over the Fermi surface are at 300 K, without spin–orbit coupling. The plasma frequency is Drude's, unscreened. All electrons are taken to have one mean free path λ, which isn't calculated. Correlations that make electrons heavier are left out."], "structure": {"cell": {"a": 10.424, "b": 4.762, "c": 6.457, "beta": 112.07}, "sites": [["Zr", "4i", 0.0146, 0, 0.2503], ["Zr", "4i", 0.3314, 0, 0.9118], ["Nb", "4i", 0.3471, 0, 0.4027], ["C", "4i", 0.1695, 0, 0.0882], ["C", "4i", 0.4986, 0, 0.7408]], "relaxed_in": "r²SCAN", "starting_structure": "a calculated one from the Alexandria database"}, "values": {"plasma_frequency_eV": 3.28, "rms_fermi_velocity_1e5_m_per_s": 3.6, "resistivity_times_mean_free_path_1e-16_ohm_m2": 18.3, "lowest_plasma_frequency_eV": 2.91, "highest_plasma_frequency_eV": 3.74, "resistivity_times_mean_free_path_along_best_axis_1e-16_ohm_m2": 16.1, "resistivity_times_mean_free_path_along_worst_axis_1e-16_ohm_m2": 20.2}, "ground_state": {"method": "r²SCAN", "program": "dft", "energy_above_hull_meV_per_atom": 81, "magnetic_order": "none"}, "notes_on_the_results": {"notes": ["The plasma frequency is 3.74 eV at 9° from a, 3.14 at 9° from the normal to the ab plane and 2.91 along b, with a root mean square of 3.28. On their own k-mesh, these sums have 0.47 states per eV and atom at the Fermi level.", "The resistivity times λ is 16.1 × 10⁻¹⁶ Ω m² at 4° from the normal to the bc plane, 19.0 along b and 20.2 at 4° from c, with a harmonic mean of 18.3."]}, "run_times": {"this_property": ["r²SCAN single point with band energies, 5 runs (10 atoms, 288 k-points): from 7 s (bands at 138 k-points) to 25 s (bands at 1,020 k-points) on 16 vCPUs (AMD EPYC), summing to 71 s.", "BoltzTraP2, band interpolation and Boltzmann transport, 3 runs (10 atoms, 4 bands): from 4 s (138 irreducible k-points) to 6 s (1,020 irreducible k-points) on 4 vCPUs (AMD EPYC), summing to 15 s.", "Together these used 20 vCPU-minutes."]}}